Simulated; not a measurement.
{"formula": "Bi2Se3", "space_group": "C2/m", "property": "point defect", "of": {"defect": "Tb on Bi's site", "site": ["Bi", "4i", 0.2331, 0, 0.6989]}, "method": {"name": "r²SCAN+rVV10 supercell at one k-point, searched from several starting structures in PBEsol, corrected for its size, and set against HSE06's band edges, with the 4f electrons of Tb held in the core, as many as Tb³⁺ has", "program": "VASP 6.6.1, with our DFT code for the band edges and the permittivity, and pydefect 0.10.1 for the correction", "known_error": "This sort of defect wasn't checked systematically, but donors' levels deeper than 0.1 eV were 0.4 eV from measured ones on average, and anion vacancies' 0.6 eV; any level at which the 4f shell of Tb gains or loses an electron is missing, and so is any charge that needs one; formation energies were 0.5 eV off for Schottky and Frenkel pairs, nearly all in halides, and a like calculation of neutral oxygen vacancies was 0.8 eV off."}, "notes": ["Charges from +2 to −2 were calculated, in a supercell of 50 atoms whose images lie 9.6 Å apart. There, at one mean-value k-point, away from Γ, VASP relaxed 17 defect structures with PBEsol, and then, with r²SCAN+rVV10, the best at each charge that the defect held. A relaxation stops, often at its first step in the second functional, once it is predicted to gain under 4 meV more in the first or 8 meV in the second, and that gain is counted. One that runs out of steps may have up to 50 meV left. The size correction (after Kumagai and Oba) uses a static permittivity of 14 to 81 by axis. Of two sites it is on the one that is lowest at a charge of 0, by 0.41 eV in PBEsol. Its other charges were started only there, and on another site its levels may differ.", "An electron that might trap itself beside it wasn't sought. This Tb has no valence electron left to give once the defect's charge is 0, so at +2 the further holes are on the host's atoms, some of which may have formed a new bond. Only the nearest neighbours are listed, so longer bonds may be left out.", "The remaining notes are on the crystal's structure and ground state.", "The ground state's two gaps alone don't show whether spin–orbit coupling has inverted the bands.", "Without spin–orbit coupling, the gap in r²SCAN+rVV10 of a compound of Pb, Bi or Po can be far wider than the real one, as it is in PbTe and Bi₂Te₃.", "With spin–orbit coupling a gap in r²SCAN+rVV10 is usually too narrow, unless the bands are inverted, so it needn't be nearer the real one than the gap without."], "caution": "Some of these results are doubtful; see the notes after them.", "values": {"stable_charges": null, "transition_levels": null, "formation_energy_with_fermi_level_at_valence_band_top_eV": null, "formation_energy_with_fermi_level_in_mid_gap_eV": null}, "structure": {"cell": {"a": 14.923, "b": 4.044, "c": 9.557, "beta": 93.8}, "sites": [["Bi", "4i", 0.0217, 0, 0.2916], ["Bi", "4i", 0.2331, 0, 0.6989], ["Se", "4i", 0.1705, 0, 0.1391], ["Se", "4i", 0.3597, 0, 0.5049], ["Se", "4i", 0.4323, 0, 0.1439]], "relaxed_in": "r²SCAN+rVV10", "starting_structure": "a calculated one from the Materials Cloud three-dimensional crystals database, as copied in the data set Massive Atomic Diversity"}, "ground_state": {"method": "r²SCAN+rVV10", "program": "our DFT code", "energy_above_hull_meV_per_atom": 62, "magnetic_order": "none"}, "notes_on_the_results": {"notes": ["The band edges are HSE06's, by our DFT code, 0.8 eV apart. Aligned by the mean electrostatic potential, HSE06's valence-band top lies 0.17 eV below r²SCAN+rVV10's, and its conduction-band bottom 0.09 eV above r²SCAN+rVV10's, whose gap is 0.59 eV with the supercell's settings. These values leave out spin–orbit coupling, which narrows the ground state's gap by 0.23 eV. Unless it is said below, a deep level stays put while those edges move, so its depth changes by that edge's shift.", "The defect's levels aren't settled, since at a charge of +2 the whole cell rearranged. Started from the same rearrangement, the perfect supercell gains nothing that matters in PBEsol, so the rearrangement is the defect's own, and reaches too far for this cell.", "The study goes on without counting those runs of the defect, so none of the numbers below is settled. As the Fermi level rises through the gap, the defect's charge goes from +2 to 0. (+2/0) lies 0.10 eV above the valence-band top and 0.74 eV below the conduction-band bottom. It takes more than one electron at once (negative U), and there the charge +1 lies at most 0.10 eV higher (as 0 with a free hole).", "At a charge of 0, it has 7 Se at 2.86 to 3.16 Å, where Bi had 5 Se at 2.73 to 3.07 Å, and lies 0.3 Å off the site. At a charge of +2, it has 6 Se at 2.91 to 2.97 Å and 1 Bi at 3.53 Å, where Bi had 5 Se at 2.73 to 3.07 Å (of which 1 Se is now 4.29 Å away), and lies 0.6 Å off the site, and one Se atom has moved 1.0 Å away from the defect's site.", "Formation energy, not settled: 0.29 eV with the Fermi level in mid-gap (0.09 eV at the valence-band top and 0.29 eV at the conduction-band bottom), under the conditions of growth that favour the defect most, with chemical potentials, counted from the elements at 0 K, of −5.02 eV for Tb and −0.43 eV for Bi, in equilibrium with solid Tb₂Se₃ from the Materials Project.", "At a charge of +2 and 0 at least one starting structure didn't settle, or rearranged the whole cell, and is left out. The 4f electrons of Tb are held in the core, so any band edge, level or trapping that they would bring is left out. That near the valence-band top, and at so high a charge, (+2/0) may not lie in the gap at all, given the error of the correction for the cell's size.", "These further numbers aren't settled. Another state at a charge of +2 isn't counted, since the whole cell rearranged. If it is counted, then by r²SCAN+rVV10's own states, at +2, 0, −1 and −2, (+2/0) lies 0.38 eV above the valence-band top.", "The remaining notes are on the crystal's structure and ground state.", "The crystal lies 62 meV per atom above another structure of this formula, a measured one (COD 9011965) in space group R-3m."]}, "run_times": {"this_property": ["Our DFT code, r²SCAN single point, 2 runs (10 atoms): 9 s (40 k-points) and 14 s (144 k-points) on 4 vCPUs (AMD EPYC).", "Our DFT code, r²SCAN single point with band energies (10 atoms, 96 k-points, bands at 140 k-points): 14 s on 16 vCPUs (AMD EPYC).", "Our DFT code, r²SCAN single point with band energies, 5 runs (10 atoms): from 15 s (81 k-points, bands at 4 k-points) to 21 s (96 k-points, bands at 39 k-points) on 4 vCPUs (AMD EPYC), summing to 87 s.", "Our DFT code, HSE06 single point with band energies (10 atoms, 60 k-points, bands at 6 k-points): 3.0 min on 16 vCPUs (AMD EPYC).", "Our DFT code, r²SCAN DFPT Γ-point phonons, permittivity and Born charges with their ground state (10 atoms, 144 k-points, further k-points of its own for the field's response): 2.1 min on 16 vCPUs (AMD EPYC).", "pydefect, finite-size charge corrections, 18 runs: 2 to 3 s each on 4 vCPUs, summing to 41 s.", "Its runs, timed or not, include those on the perfect crystal, and any on an element, but not those behind its hull of competing phases."]}}